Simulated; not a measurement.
{"formula": "ZrO2", "space_group": "P2_1/c", "property": "point defect", "of": {"defect": "Ni on Zr's site"}, "method": {"name": "HSE06 supercell at one k-point, with the atoms relaxed from where r²SCAN left them after a search in PBEsol, and corrected for its size, with r²SCAN's changes of energy in a larger supercell of 144 atoms", "program": "VASP 6.6.1, with our DFT code for the band gap and the permittivities, and pydefect 0.10.1 for the correction", "known_error": "Twelve levels of V to Ni in five semiconductors, none an oxide or halide, lay 0.2 eV too near the valence band on average and up to 0.75; those tests had no larger supercell and no relaxation in the hybrid. This method failed a later check on 3d metals on a host atom's site, though it would have passed without the cases in Ge. It missed 10 of 29 measured levels, and we allowed at most a fifth. With each missed one put at a band edge, it was off by 22% of the gap on average, and a guess of mid-gap by 22%. That leaves out 16 more, which it hadn't settled or hadn't been run for. Of the 14 in hosts other than Ge it missed 1, and was off by 9%, against that guess's 22%."}, "notes": ["Charges from +2 to −4 were calculated, in a supercell of 72 atoms whose images lie 9.6 Å apart. There, at one mean-value k-point, away from Γ, VASP relaxed 85 defect structures with PBEsol, and then, with r²SCAN, the best at each charge that the defect held. A relaxation stops, often at its first step in the second functional, once it is predicted to gain under 4 meV more in the first or 8 meV in the second, and that gain is counted. One that runs out of steps may have up to 50 meV left. The size correction (after Kumagai and Oba) uses a static permittivity of 17 to 23 by axis.", "The remaining notes are on the crystal's structure and ground state.", "The gap in r²SCAN is typically 20 to 30% too narrow, by our tests."], "caution": "Some of these results are doubtful; see the notes after them.", "values": {"stable_charges": null, "transition_levels": null}, "structure": {"cell": {"a": 5.154, "b": 5.225, "c": 5.332, "beta": 99.41}, "sites": [["Zr", "4e", 0.2239, 0.0422, 0.2903], ["O", "4e", 0.0503, 0.7427, 0.5222], ["O", "4e", 0.4313, 0.1674, 0.6551]], "relaxed_in": "r²SCAN", "starting_structure": "a measured one from the Crystallography Open Database"}, "ground_state": {"method": "r²SCAN", "program": "our DFT code", "energy_above_hull_meV_per_atom": 0, "magnetic_order": "none"}, "notes_on_the_results": {"notes": ["VASP then relaxed the perfect cell and eight of the defect's structures in HSE06, on the same lattice. The perfect cell's atoms moved by up to 0.01 Å, which gained 0.03 eV, and the defect's structures were given the same moves beforehand. The valence-band top is the perfect cell's highest level, moved by r²SCAN's step from its k-point to the true top. The gap of 5.26 eV is HSE06's by our DFT code on r²SCAN's structure, plus the 0.05 eV by which relaxing widened it at the cell's k-point.", "With r²SCAN, VASP also relaxed the states that are stable or nearly so in a larger supercell, of 144 atoms whose images lie 12.5 Å apart, and corrected them likewise. That changed their energies by +0.09 eV at +2, +0.10 eV at +1, +0.02 eV at 0, +0.05 eV at −1, +0.06 eV at −2, +0.08 eV at −3 and +0.12 eV at −4. HSE06 wasn't run in that cell, and its energies at those charges are given the same changes.", "Its levels in HSE06 aren't settled, since not every run finished soundly.", "Counting from the valence-band top, the study from r²SCAN's energies, in HSE06's gap of 5.21 eV on r²SCAN's structure, has (+2/0) at 0.90 eV; (0/−1) at 1.52 eV; (−1/−2) at 1.88 eV; (−2/−4) at 5.14 eV.", "These further numbers aren't settled. By HSE06's own states, at +2, +1, 0, −1, −2, −3 and −4, (+2/+1) lies 0.71 eV above the valence-band top, (+1/−1) lies 1.16 eV above the valence-band top, (−1/−2) lies 1.35 eV above the valence-band top and (−3/−4) lies 0.26 eV inside the conduction band.", "This defect has settled charges or levels only in r²SCAN, so no other functional confirms them. The defect wasn't calculated in DD-RSH-CAM.", "Across a series of dopants on Zr's site in this crystal, r²SCAN, HSE06 and DD-RSH-CAM mostly agree on the trend of the levels that all three give as values. Among 13 dopants, 30 pairs of those levels have the same charges and lie at least 5% of the gap apart in some functional, and all three put 29 of these pairs in the same order. That leaves out any level that one of them doesn't settle, on which they may agree less. On whether a dopant can turn positive, negative, both or neither anywhere in the gap, they agree for 10 of the 10 whose stable charges all three give."]}, "run_times": {"this_property": ["Our DFT code, r²SCAN single point (12 atoms, 72 k-points): 8 s on 4 vCPUs (AMD EPYC).", "Our DFT code, HSE06 single point with band energies (12 atoms, 40 k-points, bands at 5 k-points): 29 s on 16 vCPUs (AMD EPYC).", "Our DFT code, r²SCAN single point with band energies (12 atoms, 126 k-points, bands at 4 k-points): 7 s on 4 vCPUs (AMD EPYC).", "Our DFT code, r²SCAN DFPT Γ-point phonons, permittivity and Born charges with their ground state (12 atoms, 72 k-points, further k-points of its own for the field's response): 28 s on 16 vCPUs (Intel Xeon).", "pydefect, finite-size charge corrections, 90 runs: 1 to 5 s each on 4 vCPUs, summing to 3.6 min.", "Its runs, timed or not, include those on the perfect crystal, and the semilocal search for the defect's structures."]}}